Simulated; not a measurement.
{"formula": "LaYO2Se", "space_group": "P2_1/m", "property": "elastic stiffness", "method": {"name": "r²SCAN, from the stresses under strains of about 1% with the atoms relaxed, at 0 K", "program": "dft", "known_error": "In our tests of r²SCAN on semiconductors and insulators without moments, the bulk modulus was typically 6% from the measured one (167 crystals), and the shear modulus 4%, mostly too high (57)."}, "notes": ["The constants are the independent ones, in Voigt's notation, with x along a and y in the plane of a and b.", "The first three moduli are a polycrystal's, as Hill's means of Reuss's and Voigt's bounds, and they give the sound speeds and the Debye temperature. The hydrostatic bulk modulus is a single crystal's, in the limit of zero pressure. The minimum conductivity is Cahill's estimate of what vibrations alone would carry in the same solid fully disordered, at high temperature, and isn't the crystal's.", "An elastically stable crystal can still have unstable vibrations.", "The remaining notes are on the crystal's structure and ground state.", "The gap in r²SCAN is typically 20 to 30% too narrow, by our tests."], "caution": "Some of these results are doubtful; see the notes after them.", "values": {"bulk_modulus_GPa": 82.6, "shear_modulus_GPa": 35.4, "young_modulus_GPa": 93.0, "poisson_ratio": 0.31, "elastically_stable": true, "elastic_constants_GPa": {"C11": 123, "C12": 43.1, "C13": 58.8, "C22": 149, "C23": 52.4, "C33": 173, "C44": 57.5, "C55": 38.9, "C66": 13.7, "C15": 3.8, "C25": 7.5, "C35": -7.5, "C46": -9.1}, "density_g_per_cm3": 5.53, "hydrostatic_bulk_modulus_GPa": 81.4, "bulk_modulus_bounds_GPa": [81.4, 83.8], "shear_modulus_bounds_GPa": [29.4, 41.5], "universal_anisotropy_index": 2.1, "bulk_over_shear_modulus": 2.33, "young_moduli_along_x_y_z_GPa": [97.7, 126, 135], "linear_compressibilities_along_x_y_z_per_TPa": [5.42, 4.26, 2.6], "longitudinal_sound_speed_km_per_s": 4.84, "transverse_sound_speed_km_per_s": 2.53, "mean_sound_speed_km_per_s": 2.83, "debye_temperature_K": 309, "minimum_lattice_thermal_conductivity_W_per_m_K": 0.74}, "structure": {"cell": {"a": 6.674, "b": 4.107, "c": 7.815, "beta": 108.38}, "sites": [["La", "2e", 0.1919, 0.25, 0.4282], ["Y", "2e", 0.1709, 0.25, 0.9204], ["O", "2e", 0.9855, 0.25, 0.6299], ["O", "2e", 0.9853, 0.25, 0.1117], ["Se", "2e", 0.549, 0.25, 0.2466]], "relaxed_in": "r²SCAN", "starting_structure": "a calculated one from the Alexandria database"}, "ground_state": {"method": "r²SCAN", "program": "dft", "energy_above_hull_meV_per_atom": 16, "magnetic_order": "none"}, "notes_on_the_results": {"notes": ["The crystal is so anisotropic that its polycrystal's shear modulus, and what follows from that, is only a rough guide."]}, "run_times": {"this_property": ["r²SCAN relaxation in a fixed cell for the elastic constants, 9 runs (10 atoms, 96 k-points): from 10 s (3 steps) to 28 s (5 steps) on 16 vCPUs (AMD EPYC), summing to 2.4 min."]}}